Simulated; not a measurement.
{"reaction": "TaCl4(OEt) → TaCl4(OH) + C2H4", "what": "Loss of an alkene from OEt in tetrachloro(ethoxo)tantalum, in the gas", "ligands": {"OEt": "ethoxo", "OH": "hydroxo"}, "about": "Each species is calculated as one uncharged molecule in vacuum, in its lowest form found, whatever its form in a real solid, liquid or vapour. Molecules are chosen to fill series, and some have never been made.", "series": ["Loss of an alkene from X in TaCl4X, in the gas", "Loss of an alkene from OEt in Ta(OEt)Z4, in the gas"], "method": {"program": "The DFT code, in Gaussian basis sets, with all electrons and scalar relativity (X2C).", "structures": "Shapes, conformers and spins were searched with the learned potential OrbMol-v2. The lowest few of each spin were then relaxed in PBE0-D3(BJ), which also gave the harmonic vibrations. That used x2c-TZVPPall on C and H, and the energies' basis on other atoms.", "energies": "Single points on those structures, each with a search for lower electronic states, in x2c-TZVPPall (quadruple zeta from K on) with added diffuse functions, and with no counterpoise correction. Open shells are unrestricted, and so is a singlet where that lowers it. Each species has the spin that is lowest in ωB97M-V, which is the main method. ωB97M(2) is a double hybrid.", "CCSD(T)": "On restricted Hartree–Fock orbitals, in x2c-TZVPPall, plus MP2's change on going to x2c-QZVPPall with added diffuse functions. Hf to Hg instead have cc-pwCVTZ-PP and cc-pwCVQZ-PP, with core potentials. The valence is correlated, with any shells just under it, and the rest is frozen. It isn't extrapolated to a complete basis.", "thermal_terms": "An ideal gas at 1 bar, of rigid rotors with PBE0-D3(BJ)'s unscaled harmonic vibrations. The entropy of modes under about 100 cm⁻¹ is damped by Grimme's formula. Only one conformer counts, so entropies and free energies of floppy molecules are rough. All the methods share these terms, and the spin–orbit shift.", "charges_and_bond_orders": "Intrinsic charges and spin populations come from the DFT code's own form of intrinsic atomic orbitals, and bond orders are Wiberg–Mayer indices in similar orbitals.", "spin_orbit_coupling": "Its shift is that of self-consistent two-component PBE0, in a triple-zeta basis with spin–orbit core potentials on heavy atoms. A light degenerate radical has its first-order lowering instead, and a free F, Cl or Br atom has its hydride's shift plus that lowering (an atom's from the DFT code's built-in PBE atom)."}, "check_against_measurements": "This kind of step is unchecked, as the check had no such case. On 16 measured enthalpies of reductive elimination (of H2, CH4, SiH4 or a halogen, mostly from groups 13 and 14), ωB97M-V is off by a mean of 11 kJ/mol (3.7%), and passes the marks that were set beforehand.", "check_of_the_search": "Of 139 random reactions that were searched again, with 2.5 times the effort and other random starts, 0 of 263 species and 2 of 32 saddles came out over 4 kJ/mol lower. The largest fall in a barrier was 41 kJ/mol (13%). The reaction enthalpies moved by a mean of 0.1 kJ/mol (0.04%). That leaves out 1 whose repeat hadn't ended.", "products_less_reactants": {"enthalpy_at_298_K_kJ_per_mol": {"ωB97M-V": 82.3, "PBE0-D3(BJ)": 95.2, "r²SCAN-D4": 87.2, "ωB97M(2)": 88.5, "CCSD(T)": 82.7}, "agreement": "The 5 values agree on its sign. They span 13 kJ/mol, or 16% of ωB97M-V's.", "its_parts_kJ_per_mol": {"ωB97M-V electronic energy": 95.7, "spin–orbit shift": 0.0, "PBE0-D3(BJ) zero-point energy": -15.8, "heating to 298 K": 2.4}, "PBE0-D3(BJ)_entropy_at_298_K_J_per_mol_K": 154, "ωB97M-V_Gibbs_energy_at_1_bar_kJ_per_mol": {"298 K": 36, "500 K": 3, "700 K": -32}, "D3(BJ)_dispersion's_part_of_PBE0's_value_kJ_per_mol": 10.8}, "barrier": {"path": "One step, in the reactant's spin, in which a hydrogen moves from the alkyl group's second carbon to the ligand's donor atom, whose bond to that group breaks. No other mechanism was searched, and one may be faster.", "search": "It's the lowest found in 24 tries with the learned potential OrbMol-v2, refined in PBE0-D3(BJ). Only the potential's own saddle, which lies close by, was followed downhill to both sides.", "check_against_measurements": "This kind of step is unchecked, as the check had no such case. A check on 9 measured activation energies (of β-hydride elimination from alkyls of B, Al and Ga, and of the decay of SiH4, Si2H6 and GeH4) missed its marks, as only 5 gave a saddle in PBE0. With ωB97M-V added for such saddles, 9 of the same cases give one, and ωB97M-V is off by a mean of 10 kJ/mol (6.3%), and most on Si2H6, whose saddle lies under its products. Its changes between like molecules are 83% off, and too few are clear for a verdict.", "from_the_separate_reactants_to_the_saddle_without_tunnelling": {"enthalpy_at_298_K_kJ_per_mol": {"ωB97M-V": 196.1, "PBE0-D3(BJ)": 206.6, "r²SCAN-D4": 197.1, "ωB97M(2)": 189.6, "CCSD(T)": 195.0}, "agreement": "The 5 values agree on its sign. They span 17 kJ/mol, or 9% of ωB97M-V's.", "its_parts_kJ_per_mol": {"ωB97M-V electronic energy": 212.6, "spin–orbit shift": -0.1, "PBE0-D3(BJ) zero-point energy": -17.2, "heating to 298 K": 0.7}, "PBE0-D3(BJ)_entropy_at_298_K_J_per_mol_K": 4, "ωB97M-V_Gibbs_energy_at_1_bar_kJ_per_mol": {"298 K": 195, "500 K": 193, "700 K": 191}, "D3(BJ)_dispersion's_part_of_PBE0's_value_kJ_per_mol": -2.7}, "saddle_in_PBE0-D3(BJ)": {"imaginary_wavenumber_cm⁻¹": 707, "breaking": [{"bond": "C–H", "length_Å": 1.209, "order": 0.53}, {"bond": "O–C", "length_Å": 2.315, "order": 0.12}], "forming": [{"bond": "O–H", "length_Å": 1.763, "order": 0.08}], "moving_hydrogen's_intrinsic_charge_e": 0.36, "centre's_intrinsic_charge_e": 1.42, "atoms_Å": "Ta 0.000 0.000 0.000; Cl -0.027 -1.461 -1.803; Cl -2.127 -0.905 0.602; Cl 0.258 0.355 2.319; Cl 2.307 0.188 -0.198; C -3.256 2.358 0.069; C -2.117 2.617 0.810; O -0.596 1.545 -0.567; H -2.337 1.822 -0.505; H -3.909 1.549 0.372; H -3.634 3.109 -0.613; H -1.502 3.487 0.613; H -1.787 1.943 1.595"}}, "rates": {"method": "Transition-state theory for this one path, with no tunnelling or recrossing. It's capped where the step or its reverse would outrun the collisions of hard spheres 5 Å across. It's the forward rate alone, in the high-pressure limit, so a small molecule at a reactor's pressure can be far slower, and a surface far faster. The rates aren't checked against measurements, and an error of 10 kJ/mol changes one 8-fold at 300 °C. The methods share their entropies, whose error can be tenfold too, and isn't in the spread.", "200 °C": {"log10_of_the_rate_per_s": {"ωB97M-V": -8.4, "PBE0-D3(BJ)": -9.5, "r²SCAN-D4": -8.5, "ωB97M(2)": -7.7, "CCSD(T)": -8.3}, "spread_across_methods_in_powers_of_ten": 1.9, "in_ωB97M-V": {"set_by": "the saddle", "ΔH_kJ_per_mol": 197, "log10_of_the_prefactor_of_exp(−ΔH/RT)_per_s": 13.3}}, "300 °C": {"log10_of_the_rate_per_s": {"ωB97M-V": -4.5, "PBE0-D3(BJ)": -5.4, "r²SCAN-D4": -4.6, "ωB97M(2)": -3.9, "CCSD(T)": -4.4}, "spread_across_methods_in_powers_of_ten": 1.5, "in_ωB97M-V": {"set_by": "the saddle", "ΔH_kJ_per_mol": 197, "log10_of_the_prefactor_of_exp(−ΔH/RT)_per_s": 13.5}}, "400 °C": {"log10_of_the_rate_per_s": {"ωB97M-V": -1.7, "PBE0-D3(BJ)": -2.5, "r²SCAN-D4": -1.8, "ωB97M(2)": -1.2, "CCSD(T)": -1.6}, "spread_across_methods_in_powers_of_ten": 1.3, "in_ωB97M-V": {"set_by": "the saddle", "ΔH_kJ_per_mol": 197, "log10_of_the_prefactor_of_exp(−ΔH/RT)_per_s": 13.6}}}, "species": [{"species": "TaCl4(OEt)", "name": "tetrachloro(ethoxo)tantalum", "formula": "C2H5Cl4OTa", "spin": "singlet", "starts_relaxed": {"by the learned potential": 32, "by DFT, until clearly higher": 4}, "in_PBE0-D3(BJ)": {"bonds_to_the_centre": [{"ligand": "Cl", "count": 2, "distances_Å": {"Ta–Cl": 2.289}, "bond_order": 0.99, "relaxed_force_constant_N_per_m": 234, "ligand's_intrinsic_charge_e": -0.3}, {"ligand": "Cl", "count": 1, "distances_Å": {"Ta–Cl": 2.345}, "bond_order": 0.86, "relaxed_force_constant_N_per_m": 197, "ligand's_intrinsic_charge_e": -0.37}, {"ligand": "Cl", "count": 1, "distances_Å": {"Ta–Cl": 2.325}, "bond_order": 0.91, "relaxed_force_constant_N_per_m": 220, "ligand's_intrinsic_charge_e": -0.34}, {"ligand": "OEt", "count": 1, "distances_Å": {"Ta–O": 1.816}, "bond_order": 1.2, "relaxed_force_constant_N_per_m": 472, "ligand's_intrinsic_charge_e": -0.15}], "angles_degrees": {"Cl–Ta–Cl": [89, 90, 126, 177], "Cl–Ta–O": [89, 93, 117]}, "centre's_charge_e": {"intrinsic": 1.44, "Bader": 2.71}, "dipole_moment_D": 3.72, "highest_filled_level_eV": -8.64, "orbital_gap_eV": 5.45, "zero_point_energy_kJ_per_mol": 198.9, "entropy_at_298_K_J_per_mol_K": 476, "strongest_harmonic_infrared_bands_[cm⁻¹,km/mol]": [[358, 169], [395, 108], [1113, 55], [1138, 405], [1168, 46]], "atoms_Å": "Ta 0.000 0.000 0.000; Cl -0.377 -1.332 -1.822; Cl -1.744 -1.110 1.107; Cl 1.372 -0.492 1.765; Cl 1.778 1.007 -1.108; C -3.113 2.108 -0.786; C -2.184 2.185 0.397; O -0.952 1.543 0.106; H -3.344 1.069 -1.025; H -4.047 2.620 -0.548; H -2.671 2.584 -1.662; H -1.943 3.216 0.660; H -2.607 1.684 1.272"}}, {"species": "TaCl4(OH)", "name": "tetrachloro(hydroxo)tantalum", "formula": "HCl4OTa", "spin": "singlet", "starts_relaxed": {"by the learned potential": 24, "by DFT, until clearly higher": 4}, "in_PBE0-D3(BJ)": {"bonds_to_the_centre": [{"ligand": "Cl", "count": 2, "distances_Å": {"Ta–Cl": 2.276}, "bond_order": 1.03, "relaxed_force_constant_N_per_m": 245, "ligand's_intrinsic_charge_e": -0.27}, {"ligand": "Cl", "count": 1, "distances_Å": {"Ta–Cl": 2.34}, "bond_order": 0.88, "relaxed_force_constant_N_per_m": 201, "ligand's_intrinsic_charge_e": -0.36}, {"ligand": "Cl", "count": 1, "distances_Å": {"Ta–Cl": 2.308}, "bond_order": 0.96, "relaxed_force_constant_N_per_m": 233, "ligand's_intrinsic_charge_e": -0.3}, {"ligand": "OH", "count": 1, "distances_Å": {"Ta–O": 1.865}, "bond_order": 1.09, "relaxed_force_constant_N_per_m": 393, "ligand's_intrinsic_charge_e": -0.26}], "angles_degrees": {"Cl–Ta–Cl": [90, 91, 92, 120, 177], "Cl–Ta–O": [88, 89, 120]}, "centre's_charge_e": {"intrinsic": 1.46, "Bader": 2.72}, "dipole_moment_D": 1.5, "highest_filled_level_eV": -9.02, "orbital_gap_eV": 5.56, "zero_point_energy_kJ_per_mol": 48.9, "entropy_at_298_K_J_per_mol_K": 411, "strongest_harmonic_infrared_bands_[cm⁻¹,km/mol]": [[366, 156], [388, 112], [406, 125], [602, 268], [3887, 204]], "atoms_Å": "Ta 0.000 0.000 0.000; Cl -1.658 -1.044 -1.158; Cl 1.593 -0.942 -1.432; Cl 0.690 2.083 -0.601; Cl -1.516 0.866 1.509; O 0.845 -0.883 1.408; H 1.618 -1.442 1.295"}}, {"species": "C2H4", "name": "ethylene", "formula": "C2H4", "smiles": "C=C", "spin": "singlet"}], "run_times": ["search over shapes, conformers and spins, with the learned potential OrbMol-v2, 3 runs (6 to 13 atoms): 14 to 96 s each on 4 vCPUs (AMD EPYC).", "PBE0-D3(BJ) relaxations and vibrations, in the DFT code (13 atoms): 756 s on 8 vCPUs (AMD EPYC).", "single points in four functionals, with PBE0's charges and bond orders, in the DFT code, 2 runs (13 atoms): 144 to 165 s each on 8 vCPUs (AMD EPYC).", "PBE0-D3(BJ) relaxations and vibrations, in the DFT code, 2 runs (6 to 7 atoms): 10 to 570 s each on 4 vCPUs (AMD EPYC).", "single points in four functionals, with PBE0's charges and bond orders, in the DFT code, 2 runs (6 to 7 atoms): 17 to 98 s each on 4 vCPUs (AMD EPYC).", "PBE0 single points without and with spin–orbit coupling, in the DFT code, 2 runs (13 atoms): 16 to 20 s each on 8 vCPUs (AMD EPYC).", "CCSD(T) in a triple-zeta basis, and MP2 in a quadruple-zeta one, in the DFT code, 3 runs (7 to 13 atoms): 53 to 589 s each on 16 vCPUs (AMD EPYC).", "PBE0 single points without and with spin–orbit coupling, in the DFT code, 2 runs (6 to 7 atoms): 3 to 9 s each on 4 vCPUs (AMD EPYC).", "CCSD(T) in a triple-zeta basis, and MP2 in a quadruple-zeta one, in the DFT code (6 atoms): 5 s on 4 vCPUs (AMD EPYC).", "search for the saddle point, with the learned potential OrbMol-v2 (13 atoms): 174 s on 4 vCPUs (AMD EPYC).", "PBE0-D3(BJ) saddle search and vibrations, in the DFT code (13 atoms): 238 s on 8 vCPUs (AMD EPYC)."]}